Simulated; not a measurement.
{"material": "amorphous HfSiO₄", "defect": "O vacancy", "method": "These results are calculated by density functional theory, in the hybrid HSE06 unless a key names another functional. The film is modelled by 6 periodic cells, with no surface, which were chosen from 8 for a low energy, a wide gap and few dangling bonds. First the learned potential PET-MAD-S 1.6 quenched them from the melt at about 70 K/ps, with springs to keep hot anions from pairing. r²SCAN then aged each by keeping whichever of over 100 local disturbances lowered it, and r²SCAN+rVV10 relaxed it to zero stress. Plain r²SCAN then relaxed its atoms once more. Each site is a random O atom of a cell. The film only relaxes about the defect, and isn't melted or annealed with it. The search can move the defect by a bond or more, and to another place at each charge. Our plane-wave PAW DFT code relaxed each charge at fixed volume and spin, first in r²SCAN (500 eV) from distorted starts and from the neighbouring charges' structures, and then in HSE06 (450 eV) from the best of those, at Γ. Spin–orbit coupling and zero-point motion are left out. Charged cells have Kumagai and Oba's correction, and vertical levels that of Gake et al., both in our own code, with the film's dielectric constants from perturbation theory in r²SCAN, at Γ in one to three of its cells.", "known_error": "In our tests, mostly on vacancies, H and main-group guests in oxides and nitrides, a site's thermodynamic level in HSE06 moved by 0.05 eV in VASP at the same structures (root mean square), by 0.2 in a cell four times as large, and by 0.2 with 60% more starts, which moved a mean of six sites by 0.1. Most hardly moved, and a few by 1 eV or more. Those starts moved HSE06's vertical levels by 0.4 eV, and formation energies in both HSE06 and r²SCAN by 0.2, apart from two sites in Si₃N₄. Where we compared them, HSE06's gaps of such cells lay from about 1.5 eV under measured ones (SiO₂ and AlN) to about 1 over (Nb₂O₅), so whether a level near an edge is in a real film's gap isn't settled.", "check_against_measurements": "In HSE06, eleven vertical levels in amorphous oxides were 0.9 eV from measured absorption, photoemission and detrapping energies (root mean square), which misses our bar of 0.6, though an absorption also has the attraction that these leave out. The error in a change was 1.2 eV, against 2.1 for predicting none. HSE06's thermodynamic levels in two silicate glasses failed against redox potentials in melts: under 80% of pairs were in order, and changes were worse than predicting none. A melt compensates each charge and these cells don't, and the errors follow the defect's charge, by about 1 eV for each unit.", "definitions": "A level is the Fermi level at which two relaxed charges are equal in energy, whatever barrier lies between them. A vertical level keeps the atoms of its first charge, and has no attraction between electron and hole. Each method's edges are its own highest filled and lowest empty levels of the same cell with nothing added. They can be tail states, and they and the film's own traps can lie on the miscoordinated atoms that a fast quench leaves. U is the level at which a charge gains an electron less that at which it loses one. It is given only at sites where every carrier is on or beside the defect, so its mean needn't be the difference of the mean levels. A carrier counts as spread if under about half of it lies in a sphere of 15 atoms' volume. So small a cell can't hold a shallow, hydrogen-like state. A state with no unpaired electron is spin-restricted. Each method has its own state of each charge, which is the lowest that it found, except that one with a spread carrier has to be 0.7 eV lower to count, and one with a carrier trapped elsewhere 0.5 eV. Charges that weren't tried can be lower, as the film itself can trap further carriers. A bond is any contact within 0.45 Å of the covalent radii's sum that no third atom bridges at over 80°. Formation energies have the Fermi level at the method's own valence edge, and exchange atoms with O₂ molecules. They leave out what the glass itself gained, where undoing the defect shows a gain. That as first relaxed is of the vacancy where it was made, with no search.", "charges_tried": ["+2", "+1", "0", "−1", "−2"], "sites": 12, "levels": [{"charges": "+2/+1", "above_valence_edge_in_hse06_ev": {"mean": 4.16, "standard_deviation": 0.39, "sites": 12}, "below_conduction_edge_in_hse06_ev": {"mean": 1.78, "standard_deviation": 0.42, "sites": 12}, "above_valence_edge_by_site_in_hse06_ev": [3.52, 4.29, 4.21, 4.05, 4.35, 4.1, 5.0, 3.85, 3.82, 4.41, 3.79, 4.51], "above_valence_edge_in_r2scan_ev": {"mean": 3.23, "standard_deviation": 0.39, "sites": 12}}, {"charges": "+1/0", "above_valence_edge_in_hse06_ev": {"mean": 2.89, "standard_deviation": 0.58, "sites": 12}, "below_conduction_edge_in_hse06_ev": {"mean": 3.05, "standard_deviation": 0.6, "sites": 12}, "above_valence_edge_by_site_in_hse06_ev": [2.92, 2.81, 2.51, 2.68, 2.74, 1.94, 3.61, 2.64, 2.54, 3.36, 4.19, 2.75], "above_valence_edge_in_r2scan_ev": {"mean": 2.14, "standard_deviation": 0.56, "sites": 12}}, {"charges": "0/−1", "above_valence_edge_in_hse06_ev": {"mean": 5.46, "standard_deviation": 0.25, "sites": 12}, "below_conduction_edge_in_hse06_ev": {"mean": 0.48, "standard_deviation": 0.24, "sites": 12}, "above_valence_edge_by_site_in_hse06_ev": [5.02, 5.81, 5.32, 5.9, 5.48, 5.64, 5.4, 5.57, 5.27, 5.41, 5.4, 5.28], "above_valence_edge_where_all_carriers_are_on_or_beside_the_defect_in_hse06_ev": {"mean": 5.47, "standard_deviation": 0.27, "sites": 10}, "above_valence_edge_in_r2scan_ev": {"mean": 4.57, "standard_deviation": 0.24, "sites": 12}, "notes_on_hse06": ["At 2 of the 12 sites a carrier lies mainly on the film's atoms beyond the defect's first neighbours at charge −1, in a trap that the film has anyway or that the defect made, or the defect has moved."]}, {"charges": "−1/−2", "above_valence_edge_in_hse06_ev": {"mean": 5.37, "standard_deviation": 0.48, "sites": 12}, "below_conduction_edge_in_hse06_ev": {"mean": 0.57, "standard_deviation": 0.47, "sites": 12}, "above_valence_edge_by_site_in_hse06_ev": [5.18, 4.7, 6.13, 4.83, 5.77, 5.15, 5.16, 5.07, 5.62, 5.64, 6.14, 5.01], "above_valence_edge_where_all_carriers_are_on_or_beside_the_defect_in_hse06_ev": {"mean": 5.29, "standard_deviation": 0.46, "sites": 9}, "above_valence_edge_in_r2scan_ev": {"mean": 4.57, "standard_deviation": 0.47, "sites": 12}, "notes_on_hse06": ["At 2 of the 12 sites it lies above the conduction edge, so charge −2 is at best metastable.", "At 2 of the 12 sites a carrier lies mainly on the film's atoms beyond the defect's first neighbours at charge −1, in a trap that the film has anyway or that the defect made, or the defect has moved.", "At 1 of the 12 sites a carrier lies mainly on the film's atoms beyond the defect's first neighbours at charge −2, in a trap that the film has anyway or that the defect made, or the defect has moved."]}, {"charges": "+2/0", "above_valence_edge_in_hse06_ev": {"mean": 3.52, "standard_deviation": 0.38, "sites": 12}, "below_conduction_edge_in_hse06_ev": {"mean": 2.42, "standard_deviation": 0.4, "sites": 12}, "above_valence_edge_by_site_in_hse06_ev": [3.22, 3.55, 3.36, 3.37, 3.54, 3.02, 4.3, 3.25, 3.18, 3.88, 3.99, 3.63], "above_valence_edge_in_r2scan_ev": {"mean": 2.68, "standard_deviation": 0.37, "sites": 12}}, {"charges": "0/−2", "above_valence_edge_in_hse06_ev": {"mean": 5.41, "standard_deviation": 0.21, "sites": 12}, "below_conduction_edge_in_hse06_ev": {"mean": 0.53, "standard_deviation": 0.2, "sites": 12}, "above_valence_edge_by_site_in_hse06_ev": [5.1, 5.25, 5.72, 5.37, 5.63, 5.4, 5.28, 5.32, 5.45, 5.53, 5.77, 5.14], "above_valence_edge_where_all_carriers_are_on_or_beside_the_defect_in_hse06_ev": {"mean": 5.44, "standard_deviation": 0.21, "sites": 11}, "above_valence_edge_in_r2scan_ev": {"mean": 4.57, "standard_deviation": 0.21, "sites": 12}, "notes_on_hse06": ["At 1 of the 12 sites a carrier lies mainly on the film's atoms beyond the defect's first neighbours at charge −2, in a trap that the film has anyway or that the defect made, or the defect has moved."]}], "vertical_levels": [{"from_charge": "+2", "to_charge": "+1", "above_valence_edge_in_hse06_ev": {"mean": 5.45, "standard_deviation": 0.17, "sites": 6}, "below_conduction_edge_in_hse06_ev": {"mean": 0.49, "standard_deviation": 0.19, "sites": 6}, "above_valence_edge_by_site_in_hse06_ev": [null, null, 5.47, null, 5.66, 5.51, null, null, 5.47, null, 5.13, 5.44], "notes_on_hse06": ["At 6 of the 12 sites there is no value, as a carrier lay away from the defect, the orbital nearest the gap wasn't the defect's, the changed state wasn't found on it, or a calculation failed. The mean leaves such sites out."]}, {"from_charge": "+1", "to_charge": "+2", "above_valence_edge_in_hse06_ev": {"mean": 0.89, "standard_deviation": 0.74, "sites": 12}, "below_conduction_edge_in_hse06_ev": {"mean": 5.05, "standard_deviation": 0.76, "sites": 12}, "above_valence_edge_by_site_in_hse06_ev": [1.08, 0.83, 0.58, 0.21, 0.56, 0.14, 1.09, 0.17, 0.31, 2.53, 1.88, 1.33]}, {"from_charge": "+1", "to_charge": "0", "above_valence_edge_in_hse06_ev": {"mean": 4.94, "standard_deviation": 0.54, "sites": 12}, "below_conduction_edge_in_hse06_ev": {"mean": 1.0, "standard_deviation": 0.57, "sites": 12}, "above_valence_edge_by_site_in_hse06_ev": [5.83, 5.22, 4.53, 4.31, 4.37, 4.39, 5.28, 4.97, 4.37, 5.78, 5.15, 5.02]}, {"from_charge": "0", "to_charge": "+1", "above_valence_edge_in_hse06_ev": {"mean": 0.71, "standard_deviation": 1.02, "sites": 12}, "below_conduction_edge_in_hse06_ev": {"mean": 5.23, "standard_deviation": 1.03, "sites": 12}, "above_valence_edge_by_site_in_hse06_ev": [-0.13, 0.2, 0.74, 1.11, 1.11, -0.28, 1.88, -0.29, 0.82, -0.03, 3.17, 0.25], "notes_on_hse06": ["At 4 of the 12 sites it lies within the valence band."]}, {"from_charge": "0", "to_charge": "−1", "above_valence_edge_in_hse06_ev": {"mean": 6.27, "sites": 1}, "below_conduction_edge_in_hse06_ev": {"mean": -0.23, "sites": 1}, "above_valence_edge_by_site_in_hse06_ev": [null, null, null, null, null, null, null, null, 6.27, null, null, null], "notes_on_hse06": ["At 11 of the 12 sites there is no value, as a carrier lay away from the defect, the orbital nearest the gap wasn't the defect's, the changed state wasn't found on it, or a calculation failed. The mean leaves such sites out.", "At 1 of the 12 sites it lies within the conduction band."]}, {"from_charge": "−1", "to_charge": "0", "above_valence_edge_in_hse06_ev": {"mean": 3.66, "standard_deviation": 0.7, "sites": 10}, "below_conduction_edge_in_hse06_ev": {"mean": 2.28, "standard_deviation": 0.71, "sites": 10}, "above_valence_edge_by_site_in_hse06_ev": [2.51, 2.3, 4.06, 4.17, 4.05, 3.95, 3.65, 3.56, 4.14, null, null, 4.22], "notes_on_hse06": ["At 2 of the 12 sites there is no value, as a carrier lay away from the defect, the orbital nearest the gap wasn't the defect's, the changed state wasn't found on it, or a calculation failed. The mean leaves such sites out."]}, {"from_charge": "−1", "to_charge": "−2", "above_valence_edge_in_hse06_ev": {"mean": 6.5, "standard_deviation": 0.19, "sites": 5}, "below_conduction_edge_in_hse06_ev": {"mean": -0.58, "standard_deviation": 0.19, "sites": 5}, "above_valence_edge_by_site_in_hse06_ev": [6.48, 6.32, null, null, null, 6.54, 6.37, 6.81, null, null, null, null], "notes_on_hse06": ["At 5 of the 12 sites it lies within the conduction band.", "At 7 of the 12 sites there is no value, as a carrier lay away from the defect, the orbital nearest the gap wasn't the defect's, the changed state wasn't found on it, or a calculation failed. The mean leaves such sites out."]}, {"from_charge": "−2", "to_charge": "−1", "above_valence_edge_in_hse06_ev": {"mean": 3.61, "standard_deviation": 0.85, "sites": 11}, "below_conduction_edge_in_hse06_ev": {"mean": 2.34, "standard_deviation": 0.82, "sites": 11}, "above_valence_edge_by_site_in_hse06_ev": [3.85, 3.12, 5.09, 2.75, 3.95, 2.59, 3.97, 3.68, 4.51, 2.28, 3.89, null], "notes_on_hse06": ["At 1 of the 12 sites there is no value, as a carrier lay away from the defect, the orbital nearest the gap wasn't the defect's, the changed state wasn't found on it, or a calculation failed. The mean leaves such sites out."]}], "u_by_charge_in_hse06_ev": {"+1": {"mean": -1.27, "standard_deviation": 0.65, "sites": 12}, "0": {"mean": 2.76, "standard_deviation": 0.54, "sites": 10}, "−1": {"mean": -0.2, "standard_deviation": 0.66, "sites": 9}}, "neutral_formation_energy_as_first_relaxed_in_hse06_ev": {"mean": 5.91, "standard_deviation": 0.51, "sites": 12}, "neutral_formation_energy_as_first_relaxed_in_r2scan_ev": {"mean": 6.13, "standard_deviation": 0.52, "sites": 12}, "states_in_hse06": [{"charge": "+2", "sites_where_it_is_the_lowest_of_the_charges_tried_somewhere_in_the_gap": 12, "sites_by_unpaired_electrons": {"0": 12}, "formation_energy_in_hse06_ev": {"mean": -1.65, "standard_deviation": 0.8, "sites": 12}, "formation_energy_in_r2scan_ev": {"mean": 0.23, "standard_deviation": 0.78, "sites": 12}}, {"charge": "+1", "sites_by_where_its_carriers_lie": {"on or beside the defect": 12}, "sites_where_it_is_the_lowest_of_the_charges_tried_somewhere_in_the_gap": 1, "sites_by_unpaired_electrons": {"1": 12}, "sites_by_element_with_most_spin": {"Si": 9, "Hf": 3}, "formation_energy_in_hse06_ev": {"mean": 2.51, "standard_deviation": 0.58, "sites": 12}, "formation_energy_in_r2scan_ev": {"mean": 3.46, "standard_deviation": 0.55, "sites": 12}}, {"charge": "0", "sites_by_where_its_carriers_lie": {"on or beside the defect": 12}, "sites_where_it_is_the_lowest_of_the_charges_tried_somewhere_in_the_gap": 12, "sites_by_unpaired_electrons": {"0": 12}, "formation_energy_in_hse06_ev": {"mean": 5.4, "standard_deviation": 0.32, "sites": 12}, "formation_energy_in_r2scan_ev": {"mean": 5.6, "standard_deviation": 0.32, "sites": 12}}, {"charge": "−1", "sites_by_where_its_carriers_lie": {"on or beside the defect": 10, "some trapped elsewhere in the film": 2}, "sites_where_it_is_the_lowest_of_the_charges_tried_somewhere_in_the_gap": 6, "sites_by_unpaired_electrons": {"1": 12}, "sites_by_element_with_most_spin": {"Hf": 9, "Si": 3}, "formation_energy_in_hse06_ev": {"mean": 10.86, "standard_deviation": 0.4, "sites": 12}, "formation_energy_in_r2scan_ev": {"mean": 10.16, "standard_deviation": 0.4, "sites": 12}}, {"charge": "−2", "sites_by_where_its_carriers_lie": {"on or beside the defect": 11, "some trapped elsewhere in the film": 1}, "sites_where_it_is_the_lowest_of_the_charges_tried_somewhere_in_the_gap": 10, "sites_by_unpaired_electrons": {"0": 12}, "formation_energy_in_hse06_ev": {"mean": 16.23, "standard_deviation": 0.69, "sites": 12}, "formation_energy_in_r2scan_ev": {"mean": 14.73, "standard_deviation": 0.69, "sites": 12}}], "film": {"cells": 6, "atoms_in_a_cell": {"Hf": 18, "O": 72, "Si": 18}, "atoms_of_all_its_cells_by_number_of_bonds_in_r2scan": {"Hf": {"5": 20, "6": 59, "7": 25, "8": 4}, "O": {"2": 219, "3": 196, "4": 17}, "Si": {"4": 107, "5": 1}}, "density_in_r2scan_rvv10_g_per_cm3": 5.42, "static_dielectric_constant_in_r2scan": 9.19, "electronic_dielectric_constant_in_r2scan": 3.09, "gap_in_hse06_ev": 5.94, "gap_in_r2scan_ev": 4.77, "cells_found_to_trap_one_hole_stably_with_nothing_added_in_hse06": "6 of 6", "level_of_that_hole_above_valence_edge_in_hse06_ev": {"mean": 0.82, "standard_deviation": 0.19, "sites": 6}, "cells_found_to_trap_one_electron_stably_with_nothing_added_in_hse06": "6 of 6", "level_of_that_electron_above_valence_edge_in_hse06_ev": {"mean": 5.36, "standard_deviation": 0.13, "sites": 6}}, "run_times": ["a batch of r²SCAN relaxations in our DFT code, 336 runs (107 to 108 atoms): 13 to 1,315 s each on 16 vCPUs (AMD EPYC, Intel Xeon).", "a batch of HSE06 relaxations in our DFT code, 80 runs (2 to 108 atoms): 22 to 1,279 s each on 16 vCPUs (AMD EPYC, Intel Xeon).", "a batch of HSE06 single points in our DFT code, 12 runs (107 atoms): 259 to 2,672 s each on 16 vCPUs (AMD EPYC)."]}